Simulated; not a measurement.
{"material": "amorphous Si₅₁B₃₇P₁₂ oxide", "nominal_atomic_percent": {"B": 12.87, "O": 65.22, "P": 4.17, "Si": 17.74}, "how_its_cells_were_made": "The learned potential PET-MAD-S 1.6 cooled 6 melts of about 100 atoms (starting temperature 4200 to 4500 K) at 120 K/ps, with its pressure corrected to DFT's, to 45% of their starting temperature, and then to 300 K in a few ps. VASP, in r²SCAN+rVV10 without spin, then relaxed each glass's atoms and volume at 0 K. Springs kept the hot anions from pairing. So fast a quench leaves more disorder than a real glass has, and the composition may really crystallise or unmix.", "cell": "Number 6 of 6. One cell's values scatter about the glass's.", "atoms_in_the_cell": {"B": 12, "O": 64, "P": 4, "Si": 18}, "structure": {"method": "A learned potential's quench, last relaxed in r²SCAN+rVV10 by our DFT code.", "cubic_cell_side_angstrom": 10.959, "positions_angstrom": {"B": [[2.25, 2.28, 7.49], [5.53, 4.4, 9.45], [9.66, 4.65, 6.39], [1.75, 10.58, 3.27], [6.3, 0.3, 5.56], [3.09, 9.15, 9.69], [9.41, 5.29, 4.18], [1.72, 3.89, 1.82], [7.85, 9.64, 9.06], [2.9, 0.55, 9.18], [10.88, 6.34, 7.58], [5.37, 5.88, 0.47]], "O": [[4.93, 4.92, 10.56], [5.97, 6.87, 8.66], [2.73, 9.91, 4.06], [6.78, 10.59, 2.4], [6.03, 1.5, 4.98], [8.87, 3.68, 1.19], [2.18, 9.23, 10.72], [3.39, 10.25, 8.93], [7.35, 0.14, 6.4], [2.63, 3.53, 7.08], [5.44, 3.46, 3.47], [2.75, 7.57, 2.64], [8.98, 9.84, 1.41], [5.16, 10.83, 0.37], [9.06, 1.25, 0.44], [10.87, 7.69, 7.32], [3.7, 5.38, 3.84], [7.23, 8.8, 9.92], [9.94, 0.83, 2.7], [2.17, 5.16, 1.7], [8.55, 6.58, 9.55], [4.73, 8.45, 7.07], [6.5, 6.63, 0.25], [7.49, 10.95, 9.01], [8.9, 4.31, 7.47], [4.66, 9.39, 2.35], [0.47, 3.62, 1.33], [1.43, 0.98, 3.81], [7.41, 8.02, 2.89], [4.79, 0.97, 2.63], [5.51, 10.2, 5.24], [7.19, 2.33, 7.86], [4.45, 7.98, 4.52], [0.48, 9.84, 3.36], [4.67, 6.16, 1.58], [0.07, 10.81, 0.5], [1.02, 1.75, 7.13], [6.88, 4.51, 9.27], [10.57, 8.23, 9.86], [1.2, 3.38, 4.51], [10.95, 5.85, 8.86], [10.73, 5.49, 6.53], [4.92, 4.43, 5.91], [6.36, 5.79, 4.04], [8.84, 6.5, 4.49], [8.88, 3.03, 9.78], [10.49, 0.23, 5.52], [3.09, 1.52, 8.25], [2.45, 2.86, 2.39], [9.48, 1.17, 7.68], [2.23, 10.75, 1.91], [8.84, 9.21, 8.19], [3.46, 2.13, 4.54], [4.78, 3.83, 8.49], [8.82, 9.92, 4.0], [9.99, 5.15, 2.96], [10.27, 5.92, 0.47], [3.62, 7.93, 9.39], [6.83, 2.47, 0.33], [9.34, 4.28, 5.11], [6.86, 7.92, 5.51], [3.69, 6.02, 7.58], [2.2, 0.83, 10.33], [0.29, 10.22, 7.94]], "P": [[2.05, 2.39, 3.87], [8.27, 2.65, 0.21], [5.3, 10.7, 1.81], [9.79, 0.21, 1.3]], "Si": [[10.11, 6.65, 10.0], [10.18, 4.64, 1.47], [7.95, 3.58, 8.51], [7.89, 0.89, 7.71], [4.95, 1.99, 3.88], [1.74, 10.64, 0.42], [3.31, 6.06, 2.43], [10.42, 8.87, 8.34], [5.12, 4.8, 4.34], [7.35, 7.05, 4.23], [3.58, 8.74, 3.39], [7.95, 9.52, 2.71], [7.08, 7.18, 9.82], [5.41, 8.64, 5.64], [3.97, 4.44, 7.23], [4.48, 7.3, 8.17], [10.27, 10.69, 4.02], [10.86, 0.6, 7.06]]}}, "density": {"method": "The volume that VASP's r²SCAN+rVV10 gave after the learned potential's quench.", "known_error": "It was 4% from the measured density (root mean square) in 45 oxide glasses and dense films.", "g_per_cm3": 2.25}, "thermal_conductivity": {"method": "Calculated by the harmonic theory of Allen and Feldman, in r²SCAN+rVV10 without spin, by our plane-wave PAW DFT code. That relaxed the cell's atoms again at its volume, to 0.003 eV/Å, and found its force constants by perturbation theory, at 500 eV and Γ. They were interpolated to 4×4×4 wavevectors, with the long-ranged forces of the Born charges. A mode's diffusivity sums its couplings to the others by the heat flux, and we gave that sum's delta function a Gaussian's standard deviation of 1.7 meV, which is four spacings of the lower half of the modes. The modes have Bose–Einstein statistics, and the structure is frozen at every temperature. Anharmonicity, the long free paths of sound waves, any electrons' heat and a film's interfaces are left out.", "known_error": "It usually reads low, and it failed its check on films. For about 55 bulk oxide glasses at room temperature, it gave a median 0.8 of the measured value, and 0.65 to 1.1 for eight in ten. About a quarter of those were measured as diffusivities, which we multiplied by our own heat capacities. For 19 oxide and nitride films the median was 0.8 too, but that range was 0.5 to 1.6, and it predicted the changes between one laboratory's films no better than assuming none. In–Zn and In–Ga–Zn oxides read 0.45 to 0.75, and no oxide of Hf or Zr could be checked. Other temperatures are nearly unchecked, and the cold values can be much lower still, as Si₃N₄'s was at 100 K.", "at_300_k_w_per_m_k": 0.748, "along_x_y_and_z_at_300_k_w_per_m_k": [0.639, 0.886, 0.718], "by_temperature_w_per_m_k": {"100 K": 0.376, "150 K": 0.512, "200 K": 0.612, "250 K": 0.688, "300 K": 0.748, "400 K": 0.835, "500 K": 0.895, "600 K": 0.935}}, "dielectric_response": {"method": "Perturbation theory in r²SCAN+rVV10 by our DFT code, on a shifted 2×2×2 mesh, with the ions' part from the harmonic modes at Γ. One soft mode can dominate that part in a cell.", "known_error": "These weren't themselves checked against measurements. In 356 oxide cells both constants were a median 2% above those of a method in VASP, whose static constant erred by about 25% against measured oxides. That one was 1.6 to 1.8 times too high for five of nine films with much La or Zr, and only 0.4 to 0.6 of the four highest measured constants, those of Nb₂O₅, SrTa₂O₆, LaLuO₃ and a bismuth borate.", "electronic_dielectric_constant": 2.22, "static_dielectric_constant": 3.99, "mean_born_charges_e": {"B": 2.27, "O": -1.56, "P": 3.46, "Si": 3.28}}, "run_times": ["r²SCAN+rVV10 relaxation, perturbation theory with a field and Allen–Feldman sums in our DFT code (98 atoms): 365 s on 16 vCPUs (AMD EPYC)."]}